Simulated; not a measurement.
{"formula": "AgGaS2", "space_group": "Pna2_1", "property": "point defect", "of": {"defect": "Ag vacancy"}, "method": {"name": "HSE06 supercell at one k-point, with the atoms held where r²SCAN left them after a search in PBEsol, and corrected for its size", "program": "VASP 6.6.1, with our DFT code for the band gap and the permittivities, and pydefect 0.10.1 for the correction"}, "notes": ["Charges from +1 to −1 were calculated, in a supercell of 64 atoms whose images lie 12.3 Å apart. There, at one mean-value k-point, away from Γ, VASP relaxed eight defect structures with PBEsol, and then, with r²SCAN, the best at each charge that the defect held. A relaxation stops, often at its first step in the second functional, once it is predicted to gain under 4 meV more in the first or 8 meV in the second, and that gain is counted. One that runs out of steps may have up to 50 meV left. The size correction (after Kumagai and Oba) uses a static permittivity of 8.7 to 9.1 by axis.", "A shallow level's depth isn't the hybrid's own, since the model takes its mass and permittivity from the study in r²SCAN.", "The remaining notes are on the crystal's structure and ground state.", "r²SCAN puts Cu's and Ag's filled d levels too high, so such a compound's gap is typically 0.6 to 1.1 eV too narrow, and can close."], "caution": "Some of these results are doubtful; see the notes after them.", "values": {"host_band_gap_eV": 2.38, "stable_charges": [0, -1], "transition_levels": [{"charges": "0/-1", "above_valence_band_eV": 0.12, "below_conduction_band_eV": 2.26, "kind": "shallow acceptor"}]}, "structure": {"cell": {"a": 6.631, "b": 8.043, "c": 6.478}, "sites": [["Ag", "4a", 0.0856, 0.1263, 0], ["Ga", "4a", 0.0689, 0.6261, 0.008], ["S", "4a", 0.0589, 0.6083, 0.6545], ["S", "4a", 0.1001, 0.1404, 0.6097]], "relaxed_in": "r²SCAN", "starting_structure": "a guess, made by putting other elements into another crystal's structure, and relaxing or resizing it with learned potentials"}, "ground_state": {"method": "r²SCAN", "program": "our DFT code", "energy_above_hull_meV_per_atom": 0, "magnetic_order": "none"}, "notes_on_the_results": {"notes": ["VASP then ran HSE06 on three of the defect's structures and on the perfect cell, with the atoms held. Those are the states that were stable in r²SCAN or might become so, and the hybrid hasn't tested any other charge. The valence-band top is the perfect cell's highest level, moved by r²SCAN's step from its k-point to the true top, and the gap of 2.4 eV is HSE06's by our DFT code.", "As the Fermi level rises through the gap, the defect's charge goes from 0 to −1. (0/−1) is shallow: no deeper state of its hole was found, and a hydrogen-like model with a calculated band mass of 0.7 free-electron masses binds it by roughly 0.12 eV. No positive state was found to be stable in the gap (though the crossing (+1/−1) lies only 0.06 eV inside the valence band).", "Counting from the valence-band top, the study from r²SCAN's energies, in the same gap, has (0/−1) shallow, about 0.12 eV from the valence-band top by a hydrogen-like model.", "At a charge of −1, its 4 nearest S (at first 2.53 to 2.57 Å away) move about 0.1 Å inwards.", "In HSE06 some of the charge is in a band at a charge of 0, so that state is left out.", "These further numbers aren't settled. A state at a charge of 0 isn't counted, since some of the charge is in a band. If it is counted, then by HSE06's own states, at +1, 0 and −1, (0/−1) lies 0.16 eV above the valence-band top. The energy of so spread a hole depends on the cell. At its one k-point, the perfect crystal's highest filled level lies 0.11 eV below the valence-band top, and the hole gains up to 0.09 eV by exchange with itself.", "Another form of this crystal is 3 meV per atom lower, so this one may be unstable to a distortion that this supercell can't hold."], "on_the_method": {"known_error": "This sort of defect wasn't checked systematically, but donors' levels deeper than 0.1 eV were 0.3 eV from measured ones on average, and anion vacancies' 0.5 eV."}}, "run_times": {"this_property": ["Our DFT code, r²SCAN single point (16 atoms, 36 k-points): 17 s on 4 vCPUs (AMD EPYC).", "Our DFT code, HSE06 single point with band energies (16 atoms, 36 k-points, bands at 1 k-point): 1.8 min on 16 vCPUs (AMD EPYC).", "Our DFT code, r²SCAN single point with band energies (16 atoms, 64 k-points, bands at 4 k-points): 21 s on 4 vCPUs (AMD EPYC).", "Our DFT code, r²SCAN DFPT Γ-point phonons, permittivity and Born charges with their ground state (16 atoms, 48 k-points, further k-points of its own for the field's response): 1.9 min on 16 vCPUs (AMD EPYC).", "pydefect, finite-size charge corrections, 9 runs: 2 to 3 s each on 4 vCPUs, summing to 20 s.", "Its runs, timed or not, include those on the perfect crystal, and the semilocal search for the defect's structures."]}}